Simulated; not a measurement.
{"formula": "HfO2", "space_group": "Pmn2_1", "property": "refractive index and optical absorption", "method": {"name": "r²SCAN by independent particles, moved to HSE06's gap, without excitons, local fields, phonons or spin–orbit coupling", "program": "dft", "known_error": "In our tests on 54 crystals with direct gaps over 1.2 eV, it missed the refractive index measured below the gap by 3% on average, while Abbe numbers were about a quarter too high, and absorption near the edge was often only half the measured."}, "notes": ["Coordinates of k are in the reciprocal axes of the conventional cell.", "The remaining notes are on the crystal's structure and ground state.", "The gap in r²SCAN is typically 20 to 30% too narrow, by our tests."], "caution": "Some of these results are doubtful; see the notes after them.", "values": {"refractive_index_at_long_wavelengths": 2.09, "electronic_permittivity": 4.38, "refractive_index_at_589_nm": 2.13, "refractive_index_at_589_nm_by_polarisation": {"along a": 2.15, "along b": 2.1, "along c": 2.13}, "birefringence_at_long_wavelengths": 0.051, "birefringence_at_589_nm": 0.053, "abbe_number": 50, "onset_of_direct_absorption_at_1_per_μm_eV": 5.92, "onset_above_band_gap_eV": 0.45, "onset_of_direct_absorption_at_10_per_μm_eV": 6.75, "direct_absorption_at_589_nm_per_μm": 0, "efficiency_of_an_ideal_solar_cell_0.5_μm_thick_by_direct_absorption_percent": 0.0}, "measured": ["Measured on HfO2 (phase not stated): electronic permittivity 4 (refractive index squared).", "Measured on HfO2 (phase not stated): electronic permittivity 4 (from refractive index squared).", "Measured on HfO2 (phase not stated): refractive index 1.95 (infrared).", "Measured on HfO2 (phase not stated): refractive index 2.122 (at 589 nm)."], "structure": {"cell": {"a": 3.423, "b": 5.161, "c": 3.785}, "sites": [["Hf", "2a", 0, 0.238, 0], ["O", "2a", 0, 0.0554, 0.4931], ["O", "2a", 0, 0.569, 0.3456]], "relaxed_in": "r²SCAN", "starting_structure": "a calculated one from the Open Quantum Materials Database"}, "ground_state": {"method": "r²SCAN", "program": "dft", "energy_above_hull_meV_per_atom": 41, "magnetic_order": "none"}, "notes_on_the_results": {"notes": ["Every transition is moved up by 1.16 eV, which makes the least direct gap 5.80 eV, as in HSE06. The band gap in HSE06 is 5.47 eV, and without phonons nothing is absorbed between the two.", "The transition across r²SCAN's least direct gap, at a point near k = (0.24, 0.06, 0), is weak: its Kane energy 2|p|²/m is 0.08 eV, as a mean over polarisations (0.21 along a, 0.00 along b and 0.03 along c). The first transition at that point whose mean Kane energy is 1 eV or more lies 2.12 eV higher.", "Some polarisation reaches 1 per μm at 5.83 eV, and at 6.16 eV all of them do, a spread of 0.34 eV. By axis, it is first reached at 5.83 eV along a, 5.93 eV along b and 6.16 eV along c.", "Up to 13 eV, the mean ε₂, smoothed by 0.1 eV, has peaks of 6.2 at 8.1 eV, 7.3 at 9.9 eV and 6.8 at 11.9 eV.", "Spin–orbit coupling, which is left out, narrows the least direct gap by 0.12 eV, and may move the onsets by as much.", "The onsets share the error of HSE06's gap. In our tests on crystals other than halides to which it gave 4 to 6 eV, HSE06 missed 14 measured band gaps by 0.4 eV on average, nearly always too narrow, and 28 edges of absorption by as much, either way.", "The remaining notes are on the crystal's structure and ground state.", "The crystal lies 41 meV per atom above another structure of this formula, a measured one (COD 1528988) in space group P2_1/c."]}, "run_times": {"this_property": ["HSE06 single point with band energies (6 atoms, 90 k-points, bands at 8 k-points): 14 s on 16 vCPUs (Intel Xeon).", "r²SCAN single point with independent-particle optics (6 atoms, 240 k-points, 120-point k-mesh for the optics, 65 bands, k·p interpolation between the k-points): 18 s on 4 vCPUs (AMD EPYC).", "r²SCAN single point with independent-particle optics (6 atoms, 240 k-points, 1 k-point for the optics, 22 empty bands): 8 s on 4 vCPUs (AMD EPYC).", "Together these used 5.5 vCPU-minutes."]}}